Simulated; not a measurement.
{"formula": "Cu2PS4", "space_group": "I-42m", "property": "band gap", "method": {"name": "HSE06, without phonons or spin–orbit coupling", "program": "dft", "known_error": "In our tests HSE06 and r²SCAN disagreed on which magnets are half-metals, as on Co₂MnSi and Co₂FeSi, and we have no test of one spin's gap against measurement."}, "notes": ["HSE06 exaggerates a metal's splitting of the spins, and can make a half-metal of one that really has no such gap, or no moments.", "The calculation keeps the crystal's symmetry, so it could miss a gap that needs orbitals or charges to order, or atoms to pair."], "caution": "The crystal's structure or ground state is in some doubt; see the notes after the results.", "structure": {"cell": {"a": 5.531, "c": 8.917}, "sites": [["Cu", "4d", 0, 0.5, 0.25], ["P", "2a", 0, 0, 0], ["S", "8i", 0.2238, 0.2238, 0.1214]], "relaxed_in": "r²SCAN", "starting_structure": "a calculated one from the Alexandria database"}, "values": {"band_gap_eV": 0.0, "gap_of_one_spin_eV": 3.28}, "ground_state": {"method": "r²SCAN", "program": "dft", "energy_above_hull_meV_per_atom": 0, "band_gap_eV": 0.0, "magnetic_order": "ferromagnetic"}, "notes_on_the_results": {"notes": ["It is a half-metal in HSE06: the majority spin has a gap of 3.28 eV, with the Fermi level about 0.1 eV above the gap's lower edge.", "In r²SCAN it isn't a half-metal.", "The remaining notes are on the crystal's structure and ground state.", "DFT often gives a metal weak moments that the real one lacks, so this one's may not be real."]}, "run_times": {"this_property": ["HSE06 single point with band energies (7 atoms, 5×5×5 k-mesh, bands at 11 k-points, spin-polarised): 46 s on 16 vCPUs (AMD EPYC).", "PBEsol+U single point (7 atoms, 16 k-points, spin-polarised): 3 s on 4 vCPUs (AMD EPYC 9R45).", "HSE06 single point (7 atoms, 5×5×5 k-mesh, spin-polarised): 37 s on 16 vCPUs (AMD EPYC).", "Together these used 22 vCPU-minutes."]}}